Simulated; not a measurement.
{"formula": "AuTeI", "space_group": "P2_1/c", "property": "the band gap in LAK, TASK, mTASK or HLE17, semilocal stand-ins for a hybrid", "method": {"name": "a meta-GGA made for gaps, starting from the crystal as relaxed in r²SCAN+rVV10", "program": "VASP 6.6.1", "settings": {"functional": "LAK"}, "run_in": "LAK", "in_general": "Each meta-GGA is self-consistent on the ground state's structure and magnetic order, without spin–orbit coupling. In our tests against measured gaps, mean errors for s–p semiconductors and wide-gap insulators were: TASK +0.1 and −0.5 eV, mTASK +0.4 and +0.5, LAK −0.2 and −2.4, HLE17 −0.3 and −1.7, and r²SCAN −0.6 and −2.5. All were low for oxides with empty d shells, and TASK averaged −0.7 in oxides and fluorides. VASP gives the levels, and our own scripts find the band edges. Any check in GPAW calls Libxc through a wrapper of our own for LAK and HLE17, and makes some of its PAW files afresh."}, "values": {"band_gap_in_LAK_in_eV": 1.15, "excess_of_the_least_direct_gap_over_the_band_gap_in_LAK_in_eV": 0.04}, "structure": {"cell": {"a": 7.282, "b": 7.672, "c": 7.309, "beta": 105.5}, "sites": [["Au", "4e", 0.0312, 0.1372, 0.2663], ["Te", "4e", 0.1764, 0.634, 0.9862], ["I", "4e", 0.3214, 0.0899, 0.1063]], "relaxed_in": "r²SCAN+rVV10", "starting_structure": "a measured one from the Crystallography Open Database"}, "notes_on_the_results": {"notes": ["Band gap in LAK, by VASP, on the structure that r²SCAN+rVV10 gave: 1.15 eV, indirect, from a point near k = (0.17, 0, 0.17) to a point near k = (0, 0.39, 0). The least direct gap is 1.20 eV, at a point near k = (0.04, 0.39, 0.08). Here k is in the reciprocal axes of the conventional cell.", "Band gap in r²SCAN+rVV10 itself, by our DFT code in the ground state: 1.05 eV, indirect, from a point near k = (0.17, 0, 0.17) to a point near k = (0, 0.4, 0)."]}, "run_times": {"this_calculation": ["VASP, LAK ground state and band-edge search (12 atoms, 30 k-points): 17 min on 16 vCPUs (AMD EPYC)."]}}